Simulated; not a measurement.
{"fragment": "CCC(C)O", "formula": "C4O", "face": "Mo(321)", "about": "Part of a network of reactions for the thermal atomic layer deposition of Mo on itself. The slab was cut from the crystal at rev-vdW-DF2's lattice (a = 3.149 Å), and is 8.2 Å thick, with its lowest 45% of atoms held. It has narrow (110) terraces, between close-packed steps. In rev-vdW-DF2's tests of this slab with Cl, CO and an adatom, a finer k-mesh than the energies' moved an energy of adsorption by up to 0.02 eV (0.9%), a wider cell (where the site was the same) by 0.010 eV (0.5%), and more held layers by 0.007 eV (0.4%), where the percentages are of those energies' mean size.", "method": "Plane-wave PAW DFT. rev-vdW-DF2 made the structures and vibrations, from starts that learned potentials proposed, and r²SCAN+rVV10, optB88-vdW and RPBE are single points on those structures. optB88-vdW is close kin to rev-vdW-DF2, so their agreement shows little, and RPBE has no dispersion, so it binds large fragments too weakly. A star marks what is adsorbed. Each fragment is alone in its cell on a clean face, where a film that grows is crowded and rough. Energies are electronic, with no zero-point energy unless they say so. The slab is Mo66, with its lowest 30 atoms held, in a cell of 1.11 nm² by 22.5 Å, with a dipole correction. Its k-mesh is 2×2 shifted for structures and 3×3 for energies, which are extrapolated from a Gaussian smearing of 0.2 eV. Each energy had a search for lower electronic states. rev-vdW-DF2's also tested for a magnet, and the other methods have spin only where it found one. Free molecules and solids were relaxed in rev-vdW-DF2 too, in cells and meshes of their own, and each method has one cutoff for them and the slab. Atoms count as bonded within 1.22 times the sum of their covalent radii plus 0.1 Å, and hollows of different stacking aren't told apart. Wavenumbers are with the slab held still, so by the reduced mass the stretch of a bond to one of its atoms is too low, by up to about half where that atom is much the lighter.", "search": "The learned potential PET-MAD relaxed 112 starts, which were made by docking it at random sites. It then tried 96 changes to the lowest. Another learned potential relaxed 144 more starts. DFT relaxed 5 of the proposed structures.", "known_errors": ["Against 9 binding energies of H, O and small molecules on Ru, Rh and Ir, derived from measurements, the mean absolute error was 0.33 eV (29% of the mean size) in rev-vdW-DF2, 0.49 (43%) in r²SCAN+rVV10, 0.33 (29%) in optB88-vdW and 0.29 (25%) in RPBE. In rev-vdW-DF2, all of them were too strong. RPBE's error is mostly that of NH₃ and two alkanes, which it binds too weakly or not at all. In rev-vdW-DF2, 7 differences between them of over 0.2 eV (0.61 on average) were 25% off, and 100% had the right sign. So rev-vdW-DF2 missed our pass mark (0.2 eV and 25%, with differences under 50% off and 85% right in sign). Trends between faces are barely tested. No measured case had a halogen, a precursor or a large ligand, or was on Mo or a compound.", "No measured case had B, Si, P, a bare cluster or a C–C scission, and the error in an energy of formation grows with each atom.", "A random 75 early fragments were searched again, about three times as hard and from another seed. In rev-vdW-DF2 that found a state over 0.1 eV lower (3% of a mean formation energy) in 6 of them, by at most 0.8 eV. The larger ones among them had had about 50 to 65 starts on PET-MAD, where later ones have 112."], "first_starts_that_became_something_else_on_PET-MAD": {"CCCCO*": 5, "CCO* + C2*": 1, "[O][C]1[C]2[C][C]12*": 1, "CCCC* + O*": 1, "others": 1}, "formation_energy_eV": {"reaction": "4 CH4(g) + H2O(g) → CCC(C)O* + 9 H2(g)", "rev-vdW-DF2": 3.62, "r²SCAN+rVV10": 4.12, "optB88-vdW": 3.74, "RPBE": 5.34, "range": "1.72 eV, 41% of their mean size (0.50 eV without RPBE)", "signs": "agree"}, "in_rev-vdW-DF2": {"bonded": "C to 3 Mo (×2); C to 2 Mo (×2); O to 2 Mo", "bonds_to_the_slab_Å": {"C1–Mo(s)": [2.05, 2.21, 2.31], "C2–Mo(s)": [2.17, 2.33], "C3–Mo(s)": [2.37, 2.59], "C4–Mo(s)": [2.09, 2.15, 2.18], "O5–Mo(s)": [2.18, 2.2]}, "own_bonds_Å": {"C1–C2": 1.4, "C2–C3": 1.51, "C3–C4": 1.42, "C3–O5": 1.39}, "bader_charge_e": -2.71, "bader_charges_e": {"C1": -0.79, "C2": -0.46, "C3": 0.41, "C4": -0.8, "O5": -1.07}, "work_function_eV": {"clean": 4.45, "with_it": 4.71}, "d_band_centre_of_the_bonded_atoms_when_clean_eV": -0.2, "largest_move_of_a_slab_atom_Å": 0.16, "wavenumbers_cm-1": "183 269 330 338 346 389 418 475 572 576 621 826 973 1207 1216", "poses_and_their_eV_above_it_on_the_structures_mesh": [["C to 3 Mo (×2); C to 2 Mo (×2); O to 2 Mo", 0.0], ["C to 4 Mo; C to 3 Mo (×3); O to 1 Mo", 0.05], ["C to 3 Mo (×2); C to 2 Mo (×2); O to 2 Mo", 0.07], ["C to 3 Mo (×2); C to 2 Mo; C to 4 Mo; O to 2 Mo", 0.09], ["C to 4 Mo (×2); C to 3 Mo; C to 2 Mo; O to 2 Mo", 0.1]], "structure_Å": "C1 0.00 0.00 0.30; C2 -1.30 -0.29 0.73; C3 -2.30 0.83 0.92; C4 -2.02 2.11 0.36; O5 -3.49 0.43 1.50; Mo(s) -1.08 -0.44 -1.58; Mo(s) 1.82 0.17 -0.63; Mo(s) -0.11 2.10 -0.65; Mo(s) -3.16 -1.20 0.05; Mo(s) -3.06 1.50 -1.46; Mo(s) -2.14 3.96 -0.61; Mo(s) -5.14 0.71 0.10"}, "run_times": ["a search for a fragment's poses with the learned potential PET-MAD (71 atoms): 495 s on 16 vCPUs (AMD EPYC).", "relaxations with a learned potential, and not DFT (71 atoms): 16 s on one shared H100.", "rev-vdW-DF2 relaxation of a slab, 6 runs (66 to 71 atoms): 29 to 280 s each on 16 vCPUs (AMD EPYC, Intel Xeon).", "rev-vdW-DF2 single point on a slab, with a search for lower electronic states, 4 runs (66 to 71 atoms): 15 to 599 s each on 16 vCPUs (AMD EPYC, Intel Xeon).", "r²SCAN+rVV10 single point on a slab, with a search for lower electronic states, 2 runs (66 to 71 atoms): 109 to 145 s each on 16 vCPUs (AMD EPYC).", "optB88-vdW single point on a slab, with a search for lower electronic states, 2 runs (66 to 71 atoms): 31 to 123 s each on 16 vCPUs (AMD EPYC, Intel Xeon).", "RPBE single point on a slab, with a search for lower electronic states, 2 runs (66 to 71 atoms): 29 to 48 s each on 16 vCPUs (AMD EPYC).", "rev-vdW-DF2 force constants of an adsorbate by finite differences in the DFT code (71 atoms): 415 s on 16 vCPUs (AMD EPYC)."]}